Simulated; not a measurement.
{"material": "A free film of monoclinic (P2₁/c) Hf0.5Zr0.5O2 with (001) faces, 6 layers of cations thick, at its crystal's own lattice, with 4 × (H2O taken up) on each face of the cell", "series": ["A free film of monoclinic (P2₁/c) Hf0.5Zr0.5O2 with (001) faces, 6 layers of cations thick, at its crystal's own lattice, with both faces ended alike. What changes is the ending.", "A free film of a compound in the phase monoclinic (P2₁/c) with (001) faces, 6 layers of cations thick, at its crystal's own lattice, with 4 × (H2O taken up) on each face of the cell. What changes is the compound.", "A free film of monoclinic (P2₁/c) Hf0.5Zr0.5O2 with (001) faces, 6 layers of cations thick, at its crystal's own lattice, with n × (H2O taken up) on each face of the cell. What changes is the number n.", "A free film of Hf0.5Zr0.5O2 with faces that come from the fluorite cube's {100}, 6 layers of cations thick, at its crystal's own lattice, with 4 × (H2O taken up) on each face of the cell. What changes is the phase and its face."], "method": "Plane-wave PAW DFT in VASP 6.6.1, with static nuclei and a 600 eV cutoff, on a neutral periodic film of Hf6Zr6O32H16 with 14 Å of vacuum and a dipole correction. It was cut from the crystal's r²SCAN+rVV10 structure (indexed on a cell of 5.109, 5.208 and 5.269 Å at 90.0°, 99.2° and 90.0°), with a face of 5.109 × 5.208 Å at 90.0°. Hf and Zr fill alternate planes, which cross the film. Energies are on a 2×2 k-mesh that is shifted off Γ. Levels are on a 2×2 one with Γ, which can miss a band's edge, and so are HSE06's energies, as differences from r²SCAN+rVV10's. One-shot HSE06 is HSE06's energy and levels on r²SCAN+rVV10's orbitals, without self-consistency. There is no vibrational energy, substrate or electrode. The learned potential PET-MAD, with an electrostatic term of ours, relaxed 1626 arrangements of a face on 1 cut of the crystal, with the inside held, and then 48 whole films. It also relaxed 3 starts made from the forms that like films take at another thickness or strain, in a smaller cell or in a like compound, or from its own with Hf and Zr exchanged. This film comes from such a start. With steps from PET-MAD, r²SCAN+rVV10 relaxed 5 structures, and this is the lowest that keeps the phase. The others ended +0.01, +0.08, +0.09 and +0.10 eV from it. No larger cell was searched, and no other phase unless this film or a like one fell into it. Every atom was free, with no symmetry. The other functionals' values are single points on that structure and on its crystal's. By our own marks, a film keeps its phase if at most a twentieth of its middle layers' bonds break, as few are new, and as vectors they lie within 0.42 Å of the crystal's on average. A bond that moves by over 1.2 Å counts as broken.", "known_errors": ["r²SCAN+rVV10's adsorption energies of water, with no vibrations, against 10 heats measured on oxides' powders: 39% off on average (our mark is 25%), and 10 are too large in size; the changes between them are 59% off (mark 50%), and 26 of 33 go the right way. This missed our marks.", "r²SCAN+rVV10's adsorption energies of water and ammonia, with no vibrations, against 6 from thermal desorption off single faces of TiO2 and MgO: 24% off on average (our mark is 25%), and 5 are too large in size; the changes between them are 40% off (mark 50%), and 6 of 6 go the right way. This met our marks.", "r²SCAN+rVV10's surface energies with water, against 7 measured on powders: 62% off on average (our mark is 25%), and 0 are too large in size; the changes between them are 92% off (mark 50%), and 13 of 17 go the right way. This missed our marks.", "The crystals' ionisation energies in HSE06, one-shot or self-consistent, against 9 from photoemission on oxides and GaN: 7% off on average (our mark is 10%), and 3 are too large in size; the changes between them are 71% off (mark 50%), and 24 of 27 go the right way. This missed our marks.", "A search with twice the effort, from another seed, found a lower form, by over 0.02 J/m², in 3 of 34 films with an ending or moved ions that keep their phase. The largest gain was 0.09 J/m², or 8% of their mean surface energy.", "The records give the forms so found, but a film with no such start may have missed as much.", "With hydrogen on the faces, the levels depend on which of several nearly tied arrangements is lowest. In 33 of our first 94 watered films with several forms, those within 0.1 eV of each other differed by over 0.5 eV in the vacuum's step, and by up to 1.9 eV, or 30% of an ionisation energy.", "In PBEsol, Quantum ESPRESSO's energies for each area differ from VASP's by 1.1% on average, in 82 of our bare films.", "On average over the 306 of our bare Hf0.5Zr0.5O2 films that had both, one-shot HSE06 differs from self-consistent HSE06 by 0.2% in the energy for each area, +0.05 eV (+0.6%) in the ionisation energy and +0.13 eV (+2.4%) in the gap."], "doubts": ["Some of these results are doubtful; see the notes after them."], "thickness_at_the_crystal's_density_nm": 1.56, "r²SCAN+rVV10_phase": "Of the 42 bonds that its middle has as cut, it has broken 0, and it has made 0 new. As vectors they lie 0.01 Å from the crystal's. The coordination there is 6.7. So it keeps its phase.", "energies": {"about": "The film's energy over that of its crystal and the gases, for the area of its two faces, so it's their mean. The cell takes up 8 H2O, as free molecules at 0 K.", "surface_energy_J_per_m2": {"r²SCAN+rVV10": -1.042, "r²SCAN": -0.947, "PBEsol": -1.071, "LDA": -1.742, "one-shot HSE06": -0.668, "HSE06": -0.681}, "the_compound's_usual_phase": "monoclinic (P2₁/c)", "the_film's_energy_over_that_phase's_crystal_and_the_gases_meV_per_cation": {"r²SCAN+rVV10": -287.8, "r²SCAN": -261.8, "PBEsol": -296.4, "LDA": -481.8, "one-shot HSE06": -184.7, "HSE06": -188.3}, "its_own_crystal's_part_of_that_meV_per_cation": {"r²SCAN+rVV10": 0.4, "r²SCAN": 0.3, "PBEsol": 0.1, "LDA": 0.3, "one-shot HSE06": 0.1, "HSE06": 0.1}, "coverage": "15.04 × (H2O taken up) per nm²", "energy_of_the_change_from_the_bare_film_eV": {"for": "each (H2O taken up)", "r²SCAN+rVV10": -1.231, "r²SCAN": -1.086, "PBEsol": -1.117, "LDA": -1.514, "one-shot HSE06": -0.918, "HSE06": -0.922, "methods_agree_on_the_sign": "yes"}}, "r²SCAN+rVV10_stress": {"about": "The film's stress beyond its crystal's, as the mean of its two faces. It's positive where a face would shrink, and x is along the cell's first axis.", "surface_stress_N_per_m": {"xx": -0.49, "yy": 0.32, "xy": 0.15}}, "levels_eV": {"the_top's_vacuum_over_the_bottom's": {"r²SCAN+rVV10": 0.17, "r²SCAN": 0.17, "PBEsol": 0.16, "LDA": 0.16, "HSE06": 0.17}, "about_the_edges": "Against the vacuum beside each face. The film's own edges are its last filled and first empty levels, wherever in the film they lie. The crystal's edges are those of the bulk, placed by the mean potential at the middle layers' cations, so they leave out surface states and confinement.", "the_film's_own_edges": {"r²SCAN+rVV10": {"top": {"ionisation_energy": 6.92, "electron_affinity": 2.54}, "bottom": {"ionisation_energy": 6.75, "electron_affinity": 2.36}, "gap": 4.38}, "one-shot HSE06": {"top": {"ionisation_energy": 7.67, "electron_affinity": 2.08}, "bottom": {"ionisation_energy": 7.49, "electron_affinity": 1.91}, "gap": 5.59}, "HSE06": {"top": {"ionisation_energy": 7.67, "electron_affinity": 2.17}, "bottom": {"ionisation_energy": 7.49, "electron_affinity": 2.0}, "gap": 5.49}}, "the_crystal's_edges": {"r²SCAN+rVV10": {"top": {"ionisation_energy": 6.86, "electron_affinity": 2.54}, "bottom": {"ionisation_energy": 6.69, "electron_affinity": 2.37}, "gap": 4.32}, "one-shot HSE06": {"top": {"ionisation_energy": 7.6, "electron_affinity": 2.09}, "bottom": {"ionisation_energy": 7.42, "electron_affinity": 1.92}, "gap": 5.51}, "HSE06": {"top": {"ionisation_energy": 7.59, "electron_affinity": 2.18}, "bottom": {"ionisation_energy": 7.42, "electron_affinity": 2.01}, "gap": 5.41}}, "change_in_the_crystal's_ionisation_energy_from_the_bare_film_as_the_faces'_mean": {"r²SCAN+rVV10": -0.9, "one-shot HSE06": -0.9, "HSE06": -0.87, "methods_agree_on_the_sign": "yes"}}, "r²SCAN+rVV10_structure": {"about": "Coordinations are Hoppe's effective ones, with their weighted bond lengths. An anion's charge is Bader's, with its hydrogens'. A face's anions are those down to 1.2 Å under its outer layer of cations.", "space_group_within_0.05_A": "P1", "its_cut_leaves_two_like_faces": true, "the_crystal": {"coordination": 6.7, "bond_A": 2.134, "bader_charge_e": 2.66, "anions": ["4 O on 3 cations at 2.09 Å, -1.31 e", "4 O on 4 cations at 2.20 Å, -1.36 e"]}, "layers_of_cations_from_the_top": {"coordination": [6.7, 6.7, 6.7, 6.7, 6.7, 6.7], "bond_A": [2.135, 2.133, 2.134, 2.134, 2.133, 2.134], "bader_charge_e": [2.67, 2.66, 2.66, 2.66, 2.66, 2.67]}, "spacings_between_them_A": [2.622, 2.6, 2.604, 2.6, 2.62], "their_changes_from_the_crystal's_percent": [0.8, 0.0, 0.1, 0.0, 0.7], "each_face's_anions_and_any_foreign_ones_inside": {"top": ["1 O on 2 cations at 2.03 Å, -1.28 e", "1 O on 3 cations at 2.10 Å, -1.31 e", "2 OH on 2 cations at 2.18 Å, -0.69 e", "2 OH2 on 0 cations, -0.00 e", "1 OH2 on 1 cation at 2.31 Å, +0.00 e"], "bottom": ["1 O on 2 cations at 2.03 Å, -1.28 e", "1 O on 3 cations at 2.10 Å, -1.31 e", "2 OH on 2 cations at 2.18 Å, -0.69 e", "2 OH2 on 0 cations, -0.00 e", "1 OH2 on 1 cation at 2.29 Å, +0.01 e"]}, "cell_A": [[5.109, 0.0, 0.0], [0.0, 5.208, 0.0], [0.0, 0.0, 34.9]], "fractional_positions": {"H": "0.2472 0.5181 0.7996; 0.1850 0.0162 0.7986; 0.6148 0.7916 0.7729; 0.8610 0.9777 0.7663; 0.2196 0.1976 0.7641; 0.2619 0.6956 0.7636; 0.5491 0.3956 0.7349; 0.0703 0.0114 0.7096; 0.1182 0.9916 0.2904; 0.6359 0.6092 0.2645; 0.9254 0.3052 0.2362; 0.9674 0.8073 0.2356; 0.3268 0.0266 0.2345; 0.5735 0.2114 0.2280; 0.0063 0.9868 0.2010; 0.9393 0.4848 0.2004", "O": "0.3121 0.6838 0.7911; 0.1074 0.1679 0.7867; 0.7385 0.8568 0.7537; 0.4179 0.2798 0.7251; 0.2798 0.7651 0.7164; 0.9553 0.1509 0.6997; 0.8197 0.6486 0.6753; 0.4728 0.2322 0.6518; 0.3770 0.7518 0.6447; 0.0312 0.3431 0.6249; 0.9084 0.8437 0.5994; 0.5576 0.2584 0.5771; 0.4592 0.7411 0.5710; 0.1115 0.1589 0.5504; 0.9929 0.6550 0.5244; 0.6402 0.2396 0.5027; 0.5417 0.7567 0.4966; 0.1951 0.3386 0.4757; 0.0764 0.8421 0.4497; 0.7227 0.2574 0.4283; 0.6242 0.7401 0.4222; 0.2796 0.1575 0.4006; 0.1565 0.6511 0.3750; 0.8048 0.2447 0.3547; 0.7088 0.7640 0.3476; 0.3695 0.3480 0.3247; 0.2352 0.8531 0.3002; 0.9069 0.2325 0.2832; 0.7667 0.7261 0.2741; 0.4490 0.1473 0.2472; 0.0828 0.8360 0.2133; 0.8744 0.3187 0.2088", "Zr": "0.5863 0.9511 0.6929; 0.6885 0.5373 0.6178; 0.7688 0.9569 0.5432; 0.8523 0.5394 0.4686; 0.9365 0.9558 0.3941; 0.0139 0.5264 0.3187", "Hf": "0.1750 0.4707 0.6806; 0.2529 0.0416 0.6054; 0.3367 0.4575 0.5309; 0.4202 0.0406 0.4563; 0.5007 0.4602 0.3818; 0.6007 0.0461 0.3071"}}, "notes_on_the_results": {"doubts": ["Some of its molecules are on no cation, and can turn at little cost, so its levels and the vacuum's step are those of just one of many nearly tied arrangements."]}, "run_times": ["a search of the faces with the learned potential PET-MAD, 5 runs (36 to 60 atoms): 219 to 1,145 s each on 16 vCPUs (AMD EPYC, Intel Xeon).", "relaxations with the learned potential PET-MAD, 3 runs (36 to 60 atoms): 28 to 45 s each on 8 vCPUs (AMD EPYC, Intel Xeon).", "a film's PBEsol single point in Quantum ESPRESSO (36 atoms): 506 s on 16 vCPUs (AMD EPYC).", "a crystal's PBEsol single point in Quantum ESPRESSO (12 atoms): 38 s on 8 vCPUs (AMD EPYC)."]}